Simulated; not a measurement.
{"formula": "CoPS3", "space_group": "C2/m", "property": "a calculation that gave no result", "of": "relaxed structure and ground state", "method": {"name": "OFR2", "program": "VASP 6.6.1", "in_general": "The crystal is relaxed with density functional theory in VASP, a plane-wave PAW code, using OFR2, a meta-GGA functional that takes the density's Laplacian in place of the orbitals' kinetic energy, with spin. DFT starts from a learned potential's guess (PET-MAD or PET-OMat) where that lies near the starting structure, and from the starting structure too where the guess goes far. A few collinear magnetic orders are tried wherever a moment survives, and the relaxation keeps the starting symmetry unless such an order lowers it. All this is at 0 K, for perfectly ordered crystals, without zero-point energy, spin–orbit coupling, a Hubbard U or long-range dispersion forces. VASP gives the energies, forces and stresses, and our own optimiser moves the atoms and the cell, with the stress corrected for the finite cutoff. In our tests 14 of 17 magnets with up to four atoms gave a result, for 4 to 38 core-hours each, and most larger ones hadn't after three hours on 16 CPUs. Its stress missed its energy's slope by enough to move the volumes of elemental H, Mn and Fe by 4 to 5%, and its forces on Zr were noisy by up to 0.08 eV/Å. Two elements that it doesn't take here converged in it to energies that seem too low by over 0.1 eV per atom, and a compound could do the same."}, "notes": ["Its times may leave out other runs that it had begun."], "structure": {"relaxed_in": null, "starting_structure": "a calculated one from the Materials Project", "before_relaxation": {"space_group": "C2/m", "cell": {"a": 5.77, "b": 9.993, "c": 6.86, "beta": 106.34}, "sites": [["Co", "4g", 0, 0.1667, 0], ["P", "4i", 0.4443, 0, 0.8357], ["S", "4i", 0.2189, 0, 0.2182], ["S", "8j", 0.25, 0.1773, 0.7826]]}}, "notes_on_the_results": {"notes": ["The electrons settled in another state when the bands were calculated."]}, "run_times": {"this_calculation": ["The learned potential PET-OMat, first guess at the structure, which DFT may not use (10 atoms): 9 s on 4 vCPUs (AMD EPYC).", "VASP, OFR2 single point, 2 runs (10 atoms, light settings): 3.3 min (180 k-points) and 8.9 min (24 k-points, spin-polarised) on 4 vCPUs.", "VASP, OFR2 single point, 21 runs (spin-polarised, light settings): from 4.0 min (10 atoms, 180 k-points) to 32 min (20 atoms, 90 k-points) on 16 vCPUs, summing to 4.2 h.", "The learned potential PET-OMat, finite-difference Hessian to precondition DFT's relaxation, 4 runs: from 9 s (20 atoms) to 11 s (10 atoms) on 4 vCPUs (AMD EPYC), summing to 41 s.", "VASP, OFR2 relaxation (10 atoms, 108 k-points, spin-polarised, 10 steps): 2.8 h on 16 vCPUs (AMD EPYC).", "VASP, OFR2 relaxation, 3 runs (spin-polarised): from 22 min (10 atoms, 240 k-points, 5 steps) to 2.7 h (20 atoms, 144 k-points, 7 steps) on 32 vCPUs, summing to 4.3 h.", "VASP, OFR2 single point with band energies, 3 runs (20 atoms, 144 k-points, bands at 341 k-points, spin-polarised): 1.9 to 3.9 h each on 32 vCPUs (AMD EPYC), summing to 8.9 h.", "Together these used 536 vCPU-hours."]}}